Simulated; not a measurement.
{"fragment": "PH2", "formula": "PH2", "face": "NiSi(010)", "about": "Part of a network of reactions for the thermal atomic layer deposition of NiSi on itself. The slab was cut from the crystal at rev-vdW-DF2's lattice (a = 5.156, b = 3.364, c = 5.600 Å), and is 6.7 Å thick, with its lowest 40% of atoms held and Ni and Si outermost. In rev-vdW-DF2 its surface energy is 16% above that of the lowest face that was tried, (111), at chemical potentials midway between those of the film's equilibria with its two neighbouring solids. In rev-vdW-DF2's tests of this slab with Cl, CO and an adatom, a finer k-mesh than the energies' moved an energy of adsorption by up to 0.01 eV (0.9%), a wider cell (where the site was the same) by 0.05 eV (3.9%), and more held layers by 0.03 eV (2.3%), where the percentages are of those energies' mean size. Large adsorbates in the wide cell also shift the top atoms sideways, by up to 0.5 Å, which those tests don't cover. ", "method": "Plane-wave PAW DFT. rev-vdW-DF2 made the structures and vibrations, from starts that learned potentials proposed, and r²SCAN+rVV10, optB88-vdW and RPBE are single points on those structures. optB88-vdW is close kin to rev-vdW-DF2, so their agreement shows little, and RPBE has no dispersion, so it binds large fragments too weakly. A star marks what is adsorbed. Each fragment is alone in its cell on a clean face, where a film that grows is crowded and rough. Energies are electronic, with no zero-point energy unless they say so. The slab is Ni40Si40, with its lowest 32 atoms held, in a cell of 1.16 nm² by 22.5 Å, with a dipole correction. Its k-mesh is 2×2 shifted for structures and 3×3 shifted for energies, which are extrapolated from a Gaussian smearing of 0.2 eV. Each energy had a search for lower electronic states. rev-vdW-DF2's also tested for a magnet, and the other methods have spin only where it found one. Free molecules and solids were relaxed in rev-vdW-DF2 too, in cells and meshes of their own, and each method has one cutoff for them and the slab. Atoms count as bonded within 1.22 times the sum of their covalent radii plus 0.1 Å, and hollows of different stacking aren't told apart. Wavenumbers are with the slab held still, so by the reduced mass the stretch of a bond to one of its atoms is too low, by up to about half where that atom is much the lighter.", "search": "The learned potential PET-MAD relaxed 32 starts, which were made by docking it at random sites. It then tried 16 changes to the lowest. Another learned potential relaxed 96 more starts. DFT relaxed 2 of the proposed structures.", "known_errors": ["Against 9 binding energies of H, O and small molecules on Ru, Rh and Ir, derived from measurements, the mean absolute error was 0.33 eV (29% of the mean size) in rev-vdW-DF2, 0.49 (43%) in r²SCAN+rVV10, 0.33 (29%) in optB88-vdW and 0.29 (25%) in RPBE. In rev-vdW-DF2, all of them were too strong. RPBE's error is mostly that of NH₃ and two alkanes, which it binds too weakly or not at all. In rev-vdW-DF2, 7 differences between them of over 0.2 eV (0.61 on average) were 25% off, and 100% had the right sign. So rev-vdW-DF2 missed our pass mark (0.2 eV and 25%, with differences under 50% off and 85% right in sign). Trends between faces are barely tested. No measured case had a halogen, a precursor or a large ligand, or was on Mo or a compound.", "A random 75 early fragments were searched again, about three times as hard and from another seed. In rev-vdW-DF2 that found a state over 0.1 eV lower (3% of a mean formation energy) in 6 of them, by at most 0.8 eV. The larger ones among them had had about 50 to 65 starts on PET-MAD, where later ones have 112."], "formation_energy_eV": {"reaction": "PH3(g) → PH2* + 0.5 H2(g)", "rev-vdW-DF2": -1.27, "r²SCAN+rVV10": -1.44, "optB88-vdW": -1.22, "RPBE": -0.78, "range": "0.66 eV, 56% of their mean size (0.22 eV without RPBE)", "signs": "agree"}, "in_rev-vdW-DF2": {"bonded": "P to 1 Ni and 1 Si", "bonds_to_the_slab_Å": {"P1–Ni(s)": [2.25], "P1–Si(s)": [2.33]}, "own_bonds_Å": {"P1–H2": 1.43, "P1–H3": 1.43}, "bader_charge_e": -0.35, "bader_charges_e": {"P1": 0.53, "H2": -0.43, "H3": -0.45}, "work_function_eV": {"clean": 5.01, "with_it": 4.7}, "d_band_centre_of_the_bonded_atoms_when_clean_eV": -1.77, "largest_move_of_a_slab_atom_Å": 0.21, "wavenumbers_cm-1": "139 235 260 393 583 620 1040 2267 2294", "poses_and_their_eV_above_it_on_the_structures_mesh": [["P to 1 Ni and 1 Si", 0.0], ["P to 2 Si", 0.16]], "structure_Å": "P1 0.00 0.00 1.58; H2 0.05 1.03 2.57; H3 -0.53 -1.03 2.41; Si(s) -1.71 0.39 0.04; Ni(s) 1.63 -0.52 0.11"}, "run_times": ["a search for a fragment's poses with the learned potential PET-MAD (83 atoms): 99 s on 16 vCPUs (Intel Xeon).", "relaxations with a learned potential, and not DFT (83 atoms): 15 s on one shared H100.", "rev-vdW-DF2 relaxation of a slab, 3 runs (80 to 83 atoms): 40 to 78 s each on 16 vCPUs (AMD EPYC, Intel Xeon).", "rev-vdW-DF2 single point on a slab, with a search for lower electronic states, 3 runs (80 to 83 atoms): 25 to 1,013 s each on 16 vCPUs (AMD EPYC, Intel Xeon).", "r²SCAN+rVV10 single point on a slab, with a search for lower electronic states, 2 runs (80 to 83 atoms): 243 to 424 s each on 16 vCPUs (Intel Xeon).", "optB88-vdW single point on a slab, with a search for lower electronic states, 2 runs (80 to 83 atoms): 48 to 58 s each on 16 vCPUs (AMD EPYC, Intel Xeon).", "RPBE single point on a slab, with a search for lower electronic states, 2 runs (80 to 83 atoms): 28 to 34 s each on 16 vCPUs (AMD EPYC).", "rev-vdW-DF2 force constants of an adsorbate by finite differences in the DFT code (83 atoms): 438 s on 16 vCPUs (Intel Xeon)."]}